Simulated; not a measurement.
{"formula": "CoRuS4", "space_group": "P2_1/c", "property": "magnetic moments under pressure", "method": {"name": "r²SCAN, from cells of slightly less and more volume with the shape and atoms relaxed, at 0 K", "program": "dft", "known_error": "In our tests of r²SCAN on three strongly magnetic metals, the net moment's fall with pressure was within 12% of the measured one in two of them, but three times too small in YFe₂, and in 29 crystals whose d ln m/d ln V was 1 or more, another meta-GGA found no magnetic order in half, and typically differed by a factor of two in the rest."}, "notes": ["The remaining notes are on the crystal's structure and ground state.", "Without a U, r²SCAN can turn an insulating sulfide or selenide with moments into a metal, as r²SCAN did GaV₄S₈ in our tests, though most such metals had no gap in HSE06 either.", "r²SCAN can give a metal moments that are too large, or that the real one lacks, and can choose the wrong order."], "values": {"log_moment_slope_with_log_volume": 1.49, "hydrostatic_bulk_modulus_GPa": 141}, "structure": {"cell": {"a": 5.559, "b": 5.601, "c": 5.617, "beta": 90.64}, "sites": [["Co", "2a", 0, 0, 0], ["Ru", "2d", 0.5, 0, 0.5], ["S", "4e", 0.1077, 0.1111, 0.6082], ["S", "4e", 0.3866, 0.6097, 0.6098]], "relaxed_in": "r²SCAN", "starting_structure": "a calculated one from the Materials Project"}, "ground_state": {"method": "r²SCAN", "program": "dft", "energy_above_hull_meV_per_atom": 15, "magnetic_order": "ferromagnetic"}, "notes_on_the_results": {"notes": ["With 2% less and more volume (steps of 0.02 in ln V), and the shape and atoms relaxed, in the same magnetic order, the pressure changes by +2.97 and −2.67 GPa, which is a bulk modulus of 141 GPa. Each 1% of volume changes a by 0.34%, b by 0.32% and c by 0.34%, and the angles too.", "The integral of the spin density's size, which is 0.25 μB per atom, changes by −2.86% when squeezed and by +3.10% when stretched, so d ln m/d ln V is 1.49. The net moment doesn't change."]}, "run_times": {"this_property": ["r²SCAN relaxation in a fixed cell, 7 runs (12 atoms, 500 k-points, spin-polarised): from 29 s (2 steps) to 49 s (3 steps) on 16 vCPUs (AMD EPYC), summing to 4.7 min."]}}